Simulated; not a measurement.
{"formula": "TaV5Mo6", "space_group": "Immm", "property": "electric field gradients and quadrupole couplings", "method": {"name": "r²SCAN", "program": "dft", "known_error": "In our tests on 74 crystals, 83 quadrupole couplings of various elements lay typically 10% from the measured ones, and within 25% four times in five, though small ones can be far off."}, "notes": ["Spin–orbit coupling is left out, which can move the gradients at and beside Ta. In our tests it moved some heavy elements' by next to nothing, and Bi's in Bi₂Se₃ by over half."], "caution": "Some of these results are doubtful; see the notes after them.", "structure": {"cell": {"a": 4.375, "b": 6.177, "c": 13.067}, "sites": [["Ta", "2a", 0, 0, 0], ["V", "2d", 0.5, 0, 0.5], ["V", "4i", 0, 0, 0.3331], ["V", "4j", 0.5, 0, 0.1679], ["Mo", "4h", 0, 0.2435, 0.5], ["Mo", "8l", 0, 0.2534, 0.1694]], "relaxed_in": "r²SCAN", "starting_structure": "a calculated one from the Alexandria database"}, "values": {"sites": null}, "ground_state": {"method": "r²SCAN", "program": "dft", "energy_above_hull_meV_per_atom": 28, "magnetic_order": "none"}, "notes_on_the_results": {"notes": ["The gradients are for atoms at rest. Vzz is the tensor's principal value of largest size, in 10²¹ V/m², and η its asymmetry. C_Q is the size of eQVzz/h, for ⁵¹V, which has spin 7/2 and Q = −52 mb (Stone, IAEA, INDC(NDS)-0833, 2021). A site's number counts its element's sites in the structure's order. None is given as a value, since a gradient at V didn't settle.", "At V1, Vzz = +0.164 along c and η = 0.95, so ⁵¹V has C_Q = 0.206 MHz and its highest NQR line at 0.040 MHz. A coarser mesh of k-points changes it by 19%.", "The gradient at V2 didn't settle, since its Vzz of about −0.14 changes by 0.05 on a coarser mesh of k-points.", "The gradient at V3 didn't settle, since its Vzz of about +0.05 changes by 0.08 on a coarser mesh of k-points.", "By Löwdin's projections, V1's d orbitals hold 3.89 electrons, and dxy + dx²−y² − (dxz + dyz)/2 − dz² is +0.02, with z along the axis of Vzz. These counts move charge from anions to cations, so they compare only between sites with like neighbours, and to about 0.03 electron. A positive imbalance makes Vzz more positive, but uneven p orbitals, which aren't counted, often outweigh it.", "Vzz at other sites: Ta +1.57, Mo1 +0.55, Mo2 +0.84.", "At another element's site that isn't called unsure, a coarser mesh of k-points may change the gradient by up to a quarter, or by 0.04 × 10²¹ V/m² where it is small."]}, "run_times": {"this_property": ["r²SCAN single point with electric field gradients (12 atoms, 1,125 k-points): 18 s on 16 vCPUs (AMD EPYC).", "r²SCAN single point with electric field gradients (12 atoms, 480 k-points): 30 s on 4 vCPUs (AMD EPYC).", "r²SCAN single point (12 atoms, 480 k-points): 43 s on 4 vCPUs (AMD EPYC).", "Together these used 9.7 vCPU-minutes."]}}